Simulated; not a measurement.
{"about": "The threshold displacement energy is the least kinetic energy that one atom of a crystal has to be given for a defect to be left behind. It decides which ions and electrons damage the crystal in plasma etching, ion implantation and electron microscopy, and it depends strongly on the direction of the kick.", "case": "Mg, bonded to 6 O, in MgO (rock salt structure), kicked in one direction (about 3° off [1 1 1], 52° from pointing at a bonded neighbour)", "series": ["Displacing Mg, bonded to 6 O, in MgO (rock salt structure), as the kick's direction (indexed in cubic axes) changes", "Displacing an atom A, bonded to 6 X, in crystals AX of the rock salt structure, with the kick's direction fixed (about 3° off [1 1 1], 52° from pointing at a bonded neighbour), as the crystal changes"], "method": "Born–Oppenheimer molecular dynamics in r²SCAN, in VASP (plane waves to 400 eV, the PAW files Mg, O_GW_new, the Γ point alone, no spin, and Gaussian smearing of 0.1 eV), in a cell of 184 atoms at the lattice constants of r²SCAN. One atom of the relaxed crystal is given the kick, and our own velocity Verlet integrator moves the atoms on VASP's forces. Friction on the half of the atoms that lie farthest from the kick stands in for the rest of the crystal. A trajectory ends once every atom is back on a site of its own element, though not necessarily its first one, or once the damage has stopped changing. What is left is then relaxed, and counts as damage if an atom is still out of place and the cell lies over 0.5 eV above the perfect one. The kick is raised in strides of 20%, or more while no atom gets far, and the first stride that leaves damage is halved. Where an atom first went over 1.8 bonds and came back, at under two thirds of the threshold, the kicks 9.5% on either side are tried too.", "limits": "The nuclei are classical and start at rest, with no thermal or zero-point motion, which would blur the threshold. The electrons stay in their lowest state without spin, so excited states and doping play no part. The cell as a whole is neutral, though a vacancy and an interstitial in it can take opposite charges. Damage counts as lasting if it's still there at the end, however small the barrier to its healing, so much of it may not survive at room temperature. A stronger kick doesn't always leave more damage, and a narrow window of damage can be missed between the kicks that were tried, or below them.", "tests_of_the_method": "The cell's size, the friction and the rules for ending a trajectory were tested without DFT, on 180 thresholds in eight classical models of Si, diamond, SiC, GaN, CdTe, quartz and MgO, against longer runs in cells of about 4,000 atoms with no friction, and with the damage relaxed in both. Of the thresholds for any damage, 60% were the same and 86% within 20%, but 8% differed by over a factor of 1.5, and those for a vacancy and an interstitial did about as well. In the same models a search in steps of 9.5% found a lower window of damage in a tenth of the cases, a median 30% lower. The PAW files' errors at short range are from two free atoms' energy in r²SCAN, in VASP at 400 eV, less that with all electrons, in PySCF. Of 24 relaxed vacancy–interstitial pairs that were drawn at random (in Al2O3, AlN, GaAs, Ge, MgO, Si3N4, SiC, SiGe, SiO2), and run for 0.5 ps at about 250 K, 24 lasted. ", "lab_check": "In oxides this method missed its check against measurements. It sets r²SCAN's least threshold for a vacancy and an interstitial, over 10 to 16 directions, against one study's least threshold for each atom, as measured by irradiation with electrons: Al in Al2O3, 16.4 against 18 eV (−9%, Radiation Effects 74, 181 (1983)); O in Al2O3, 21.6 against 76 eV (−72%, Radiation Effects 74, 181 (1983)); O in MgO, 19.7 against 49 eV (−60%, J. Chem. Phys. 90, 807 (1989)). Other measurements for O in Al2O3 run from 40 to 90 eV. The median error is 60%, against a pass mark of 25%. Of the 3 pairs whose measured values differ by a factor of 1.5 or more, 3 are in the right order, against a mark of 80%, and the error in their log ratios is 81% of those ratios' size, against a mark of 50%. That is 3 of the 6 atoms that were planned, and the rest were left out for their cost and their little use in chips. Our damage may be among any element and has to last only a picosecond or less, whereas a measurement is put down to one element, and sees only defects that last far longer. The cause of the miss isn't known. These lowest pairs were each run for 0.5 ps at about 280 K and at 890 K. That of O in Al2O3 healed in one of its two runs, but the next lowest, at 23.7 eV, lasted, as did the other two.", "crystal_in_r²SCAN": {"name": "MgO (rock salt structure)", "axes_in_which_directions_are_indexed_Å": {"a": [4.195, 0.0, 0.0], "b": [0.0, 4.195, 0.0], "c": [0.0, 0.0, 4.195]}, "volume_per_atom_Å³": 9.23, "masses_Da": {"Mg": 24.3, "O": 16.0}, "shortest_distance_between_the_supercell's_images_Å": 12.9, "the_struck_atom's_bonds_Å": {"O": [2.1, 2.1, 2.1, 2.1, 2.1, 2.1]}, "the_struck_atom's_Bader_charge": 1.66, "mean_Bader_charges": {"Mg": 1.66, "O": -1.66}}, "direction": {"name": "about 3° off [1 1 1], 52° from pointing at a bonded neighbour", "unit_vector": [0.618, 0.565, 0.546], "atoms_near_its_line": [{"element": "O", "ahead_Å": 1.15, "aside_Å": 1.76}, {"element": "O", "ahead_Å": 1.19, "aside_Å": 1.73}, {"element": "O", "ahead_Å": 1.3, "aside_Å": 1.65}, {"element": "Mg", "ahead_Å": 2.33, "aside_Å": 1.83}, {"element": "Mg", "ahead_Å": 2.44, "aside_Å": 1.68}, {"element": "Mg", "ahead_Å": 2.48, "aside_Å": 1.62}, {"element": "O", "ahead_Å": 3.63, "aside_Å": 0.19}, {"element": "Mg", "ahead_Å": 4.77, "aside_Å": 1.9}, {"element": "Mg", "ahead_Å": 4.81, "aside_Å": 1.79}, {"element": "Mg", "ahead_Å": 4.92, "aside_Å": 1.47}]}, "threshold_displacement_energy_in_r²SCAN": {"for_any_lasting_damage": {"eV": 64.5, "between_eV": [61.6, 67.5]}, "for_a_vacancy_and_an_interstitial": {"eV": 64.5, "between_eV": [61.6, 67.5]}, "about": "Each is the middle of the two kicks that it lies between. The second needs an empty site: one that is left over when as many sites as possible are each given an atom of their own, within 0.8 of their shortest bond, or 0.65 for an atom of another element that has a nearer site. The second is usually sought up to three times the first, or 153 eV. The first also counts switched bonds and swapped atoms, if they cost over 0.5 eV. Either counts damage among any of the crystal's elements, and not only the struck one."}, "kicks_tried_in_r²SCAN": [{"kick_eV": 11.9, "outcome": "no damage: the crystal healed", "farthest_move_of_the_struck_atom_Å": 1.79, "most_kinetic_energy_of_another_atom_eV": 0.9, "fs": 123, "steps": 45, "drift_in_energy_as_percent_of_the_kick": 1.7}, {"kick_eV": 14.3, "outcome": "no damage: the crystal healed", "farthest_move_of_the_struck_atom_Å": 1.95, "most_kinetic_energy_of_another_atom_eV": 1.2, "fs": 123, "steps": 48, "drift_in_energy_as_percent_of_the_kick": 1.4}, {"kick_eV": 17.2, "outcome": "no damage: the crystal healed", "farthest_move_of_the_struck_atom_Å": 2.09, "most_kinetic_energy_of_another_atom_eV": 2.6, "fs": 122, "steps": 53, "drift_in_energy_as_percent_of_the_kick": 1.3}, {"kick_eV": 20.6, "outcome": "no damage: the crystal healed", "farthest_move_of_the_struck_atom_Å": 2.21, "most_kinetic_energy_of_another_atom_eV": 4.1, "fs": 108, "steps": 51, "drift_in_energy_as_percent_of_the_kick": 1.0}, {"kick_eV": 24.8, "outcome": "no damage: the crystal healed", "farthest_move_of_the_struck_atom_Å": 2.33, "most_kinetic_energy_of_another_atom_eV": 6.6, "fs": 129, "steps": 67, "drift_in_energy_as_percent_of_the_kick": 0.8}, {"kick_eV": 29.7, "outcome": "no damage: the crystal healed", "farthest_move_of_the_struck_atom_Å": 2.44, "most_kinetic_energy_of_another_atom_eV": 10.0, "fs": 131, "steps": 75, "drift_in_energy_as_percent_of_the_kick": 0.9}, {"kick_eV": 35.7, "outcome": "no damage: the crystal healed", "farthest_move_of_the_struck_atom_Å": 2.55, "most_kinetic_energy_of_another_atom_eV": 14.4, "fs": 129, "steps": 85, "drift_in_energy_as_percent_of_the_kick": 1.0}, {"kick_eV": 42.8, "outcome": "no damage: the crystal healed", "farthest_move_of_the_struck_atom_Å": 2.7, "most_kinetic_energy_of_another_atom_eV": 20.0, "fs": 122, "steps": 98, "drift_in_energy_as_percent_of_the_kick": 1.0}, {"kick_eV": 51.4, "outcome": "no damage: the crystal healed", "farthest_move_of_the_struck_atom_Å": 2.89, "most_kinetic_energy_of_another_atom_eV": 27.0, "fs": 125, "steps": 107, "drift_in_energy_as_percent_of_the_kick": 0.1}, {"kick_eV": 61.6, "outcome": "no damage: the crystal healed", "farthest_move_of_the_struck_atom_Å": 3.11, "most_kinetic_energy_of_another_atom_eV": 35.5, "fs": 150, "steps": 121, "drift_in_energy_as_percent_of_the_kick": 0.7}, {"kick_eV": 67.5, "outcome": "damage (empty sites: 1 O; atoms between sites or sharing one: 2 O)", "farthest_move_of_the_struck_atom_Å": 3.23, "most_kinetic_energy_of_another_atom_eV": 40.5, "stored_energy_eV": 10.05, "fs": 373, "steps": 184, "drift_in_energy_as_percent_of_the_kick": 0.3}, {"kick_eV": 74.0, "outcome": "damage (empty sites: 1 O; atoms between sites or sharing one: 2 O)", "farthest_move_of_the_struck_atom_Å": 3.35, "most_kinetic_energy_of_another_atom_eV": 46.0, "stored_energy_eV": 10.05, "fs": 331, "steps": 176, "drift_in_energy_as_percent_of_the_kick": 0.2}], "course_of_the_weakest_damaging_kick_in_r²SCAN": {"kick_eV": 67.5, "columns": ["fs", "the struck atom's distance from its site, Å", "its kinetic energy, eV", "the cell's potential energy, eV"], "rows": [[3.41, 0.78, 63.8, 3.68], [4.89, 1.11, 60.66, 6.71], [6.91, 1.55, 56.56, 10.37], [10.08, 2.2, 47.06, 18.27], [15.48, 2.84, 2.44, 20.47], [22.85, 3.05, 0.94, 28.33], [34.33, 3.22, 0.09, 35.3], [50.86, 3.09, 0.39, 45.35], [77.13, 2.3, 1.99, 41.54], [114.33, 0.06, 6.16, 27.47], [171.17, 0.27, 1.03, 26.89], [256.66, 0.35, 0.38, 23.51]], "highest_potential_energy": {"eV": 45.91, "as_percent_of_the_kick": 68, "fs": 49.2, "the_struck_atom's_distance_from_its_site_Å": 3.12}, "most_kinetic_energy_of_another_atom": {"element": "O", "eV": 40.47, "fs": 16.5}, "closest_approaches_Å": {"Mg–Mg": 1.72, "Mg–O": 1.09, "O–O": 1.19}, "error_of_the_PAW_files_for_two_free_atoms_that_close_as_percent_of_the_kick": {"Mg–Mg": -0.1, "Mg–O": 0.8, "O–O": 0.2}}, "what_it_leaves_in_r²SCAN": {"kick_eV": 67.5, "the_struck_atom_ends": "on its own site, 0.0 Å from its start", "empty_sites": [{"element": "O", "from_the_struck_atom's_site_Å": 3.63}], "atoms_out_of_place": 2, "those_atoms": [{"atom": "another O (number 3)", "moved_Å": 2.42, "nearest_site": "O", "from_that_site_Å": 0.71, "from_the_nearest_empty_site_or_its_periodic_image_Å": 4.47, "shares_that_site_with_number": 79, "neighbours_Å": [["O", 1.42], ["Mg", 1.92], ["Mg", 1.92], ["Mg", 1.92]]}, {"atom": "another O (number 79)", "moved_Å": 0.7, "nearest_site": "O", "from_that_site_Å": 0.7, "from_the_nearest_empty_site_or_its_periodic_image_Å": 5.8, "shares_that_site_with_number": 3, "neighbours_Å": [["O", 1.42], ["Mg", 1.92], ["Mg", 1.92], ["Mg", 1.92]]}], "atoms_that_took_a_like_atom's_site": 1, "stored_energy_eV": 10.05, "stored_as_percent_of_the_kick": 15}, "energies_by_method": {"about": "Single points in VASP, without spin, on the r²SCAN structures from the kick of 67.5 eV, each less the perfect cell's energy in the same method. They show how far the methods agree on the energies behind the threshold, and aren't thresholds themselves.", "potential_energy_of_its_highest_frame": {"r²SCAN": {"eV": 45.91}, "PBEsol": {"eV": 43.89, "percent_over_r²SCAN": -4.4}, "RPBE": {"eV": 45.73, "percent_over_r²SCAN": -0.4}, "HSE06": {"eV": 45.54, "percent_over_r²SCAN": -0.8}, "with_other_settings": {"r²SCAN on four k-points": {"eV": 45.92, "percent_over_r²SCAN": 0.0}, "r²SCAN at 900 eV, with the PAW files Mg_pv, O_h_GW": {"eV": 46.47, "percent_over_r²SCAN": 1.2}}, "the_methods_agree_on_its_sign": true}, "energy_stored_in_the_relaxed_damage": {"r²SCAN": {"eV": 10.05}, "PBEsol": {"eV": 9.31, "percent_over_r²SCAN": -7.4}, "RPBE": {"eV": 9.8, "percent_over_r²SCAN": -2.5}, "HSE06": {"eV": 9.68, "percent_over_r²SCAN": -3.8}, "with_other_settings": {"r²SCAN on four k-points": {"eV": 10.1, "percent_over_r²SCAN": 0.4}, "r²SCAN at 900 eV, with the PAW files Mg_pv, O_h_GW": {"eV": 10.15, "percent_over_r²SCAN": 1.0}}, "the_methods_agree_on_its_sign": true}, "spin": "In r²SCAN, a start from parallel moments on the atoms around the damage finds no lower state with spin."}, "projectiles_from_r²SCAN's_threshold_for_any_damage": {"about": "The least energy with which each could hand a free atom of this element 64.5 eV, in one head-on collision. These aren't a real ion's thresholds: it loses energy on its way in and pushes on several atoms at once, but in a compound can hand on more by way of another element's atom.", "ions_eV": {"H": 422.0, "He": 133.0, "B": 75.7, "F": 65.5, "Ar": 68.6, "As": 87.2, "Xe": 122.0}, "electron_keV": 485.0}, "structures": {"about": "Lengths are in Å, positions are Cartesian, and atoms are counted from 0.", "primitive_cell": {"symbols": ["Mg", "O"], "cell": [[0.0, 2.0975, 2.0975], [2.0975, 0.0, 2.0975], [2.0975, 2.0975, 0.0]], "positions": [[0.0, 0.0, 0.0], [2.0975, 2.0975, 2.0975]]}, "struck_atom_of_the_primitive_cell": 0, "supercell_in_primitive_vectors": [[5, -2, -3], [3, 3, -2], [4, -2, 2]], "struck_atom_of_the_supercell": {"number": 0, "starts_at": [0.0, 0.0, 0.0]}, "supercell_after_the_kick_of_67.5_eV": {"symbols": ["Mg", "O", "Mg", "O", "Mg", "O", "Mg", "O", "Mg", "O", "Mg", "O", "Mg", "O", "Mg", "O", "Mg", "O", "Mg", "O", "Mg", "O", "Mg", "O", "Mg", "O", "Mg", "O", "Mg", "O", "Mg", "O", "Mg", "O", "Mg", "O", "Mg", "O", "Mg", "O", "Mg", "O", "Mg", "O", "Mg", "O", "Mg", "O", "Mg", "O", "Mg", "O", "Mg", "O", "Mg", "O", "Mg", "O", "Mg", "O", "Mg", "O", "Mg", "O", "Mg", "O", "Mg", "O", "Mg", "O", "Mg", "O", "Mg", "O", "Mg", "O", "Mg", "O", "Mg", "O", "Mg", "O", "Mg", "O", "Mg", "O", "Mg", "O", "Mg", "O", "Mg", "O", "Mg", "O", "Mg", "O", "Mg", "O", "Mg", "O", "Mg", "O", "Mg", "O", "Mg", "O", "Mg", "O", "Mg", "O", "Mg", "O", "Mg", "O", "Mg", "O", "Mg", "O", "Mg", "O", "Mg", "O", "Mg", "O", "Mg", "O", "Mg", "O", "Mg", "O", "Mg", "O", "Mg", "O", "Mg", "O", "Mg", "O", "Mg", "O", "Mg", "O", "Mg", "O", "Mg", "O", "Mg", "O", "Mg", "O", "Mg", "O", "Mg", "O", "Mg", "O", "Mg", "O", "Mg", "O", "Mg", "O", "Mg", "O", "Mg", "O", "Mg", "O", "Mg", "O", "Mg", "O", "Mg", "O", "Mg", "O", "Mg", "O", "Mg", "O", "Mg", "O", "Mg", "O"], "cell": [[-10.4877, 4.1951, 6.2926], [2.0975, 2.0975, 12.5853], [0.0, 12.5853, 4.1951]], "positions": [[0.0, 0.0, -0.01], [2.18, 4.12, 4.2], [-0.01, 2.07, 2.07], [0.41, 5.89, 3.78], [0.01, 6.28, 1.94], [2.09, 8.38, 4.19], [-2.11, 2.09, 4.2], [0.0, 4.21, 6.28], [0.02, 4.05, 4.18], [2.09, 6.29, 6.29], [0.0, 2.09, 6.31], [2.09, 4.2, 8.38], [-4.21, 4.18, 4.2], [-2.18, 6.3, 6.37], [-2.25, 6.31, 4.21], [-0.01, 8.47, 6.37], [-0.02, 8.53, 4.21], [2.1, 10.49, 6.29], [-2.1, 4.21, 6.3], [0.0, 6.29, 8.43], [-0.01, 6.31, 6.44], [2.1, 8.39, 8.4], [0.0, 4.18, 8.4], [2.1, 6.29, 10.48], [-6.29, 4.19, 6.29], [-4.21, 6.29, 8.41], [-4.22, 6.3, 6.32], [-2.11, 8.4, 8.41], [-2.11, 8.4, 6.3], [0.0, 10.51, 8.42], [-0.01, 10.51, 6.32], [2.1, 12.57, 8.4], [-4.19, 4.19, 8.39], [-2.1, 6.29, 10.5], [-2.12, 6.3, 8.42], [0.0, 8.4, 10.49], [-0.01, 8.42, 8.42], [2.1, 10.49, 10.49], [-2.1, 4.19, 10.49], [0.0, 6.29, 12.58], [0.0, 6.29, 10.49], [2.1, 8.39, 12.54], [0.0, 4.19, 12.58], [2.1, 6.22, 14.6], [-8.39, 6.28, 6.27], [-6.27, 8.39, 8.38], [-6.29, 8.39, 6.29], [-4.19, 10.49, 8.39], [-4.2, 10.49, 6.29], [-2.1, 12.59, 8.4], [-2.11, 12.59, 6.3], [-0.01, 14.64, 8.4], [-8.38, 4.18, 8.39], [-6.27, 6.27, 10.5], [-6.28, 6.28, 8.39], [-4.19, 8.39, 10.5], [-4.19, 8.39, 8.39], [-2.1, 10.49, 10.5], [-2.1, 10.5, 8.4], [0.0, 12.59, 10.5], [0.0, 12.58, 8.4], [2.1, 14.67, 10.5], [-6.29, 4.19, 10.49], [-4.19, 6.29, 12.59], [-4.19, 6.28, 10.5], [-2.1, 8.39, 12.59], [-2.1, 8.39, 10.49], [0.0, 10.49, 12.59], [0.0, 10.5, 10.5], [2.1, 12.58, 12.59], [-4.2, 4.19, 12.59], [-2.09, 6.29, 14.68], [-2.1, 6.29, 12.59], [0.01, 8.39, 14.69], [-0.01, 8.39, 12.57], [2.1, 10.48, 14.69], [-2.1, 4.2, 14.68], [0.01, 6.3, 16.78], [0.01, 6.29, 14.68], [1.69, 8.79, 17.19], [-8.38, 8.4, 8.38], [-6.25, 10.49, 10.49], [-6.27, 10.49, 8.36], [-4.19, 12.59, 10.49], [-4.2, 12.59, 8.39], [-2.1, 14.69, 10.49], [-8.36, 6.26, 10.5], [-6.29, 8.39, 12.59], [-6.27, 8.36, 10.48], [-4.19, 10.49, 12.59], [-4.19, 10.49, 10.49], [-2.1, 12.59, 12.59], [-2.1, 12.59, 10.49], [0.0, 14.68, 12.59], [-6.29, 6.29, 12.59], [-4.2, 8.39, 14.68], [-4.19, 8.39, 12.59], [-2.1, 10.49, 14.68], [-2.1, 10.49, 12.59], [0.0, 12.59, 14.68], [0.0, 12.58, 12.59], [2.1, 14.68, 14.67], [-4.19, 6.29, 14.68], [-2.14, 8.39, 16.78], [-2.11, 8.39, 14.67], [-0.08, 10.56, 16.79], [0.0, 10.49, 14.7], [2.09, 12.62, 16.78], [-8.39, 12.56, 8.39], [-6.29, 14.68, 10.49], [-6.3, 14.68, 8.39], [-4.2, 16.78, 10.49], [-8.24, 10.48, 10.48], [-6.3, 12.58, 12.58], [-6.28, 12.6, 10.49], [-4.19, 14.68, 12.58], [-4.19, 14.69, 10.49], [-2.1, 16.78, 12.59], [-8.39, 8.39, 12.57], [-6.29, 10.49, 14.68], [-6.28, 10.49, 12.6], [-4.2, 12.59, 14.68], [-4.19, 12.59, 12.59], [-2.1, 14.68, 14.68], [-2.1, 14.68, 12.59], [0.0, 16.78, 14.68], [-8.39, 6.29, 14.68], [-6.29, 8.38, 16.77], [-6.29, 8.39, 14.68], [-4.2, 10.49, 16.77], [-4.19, 10.49, 14.68], [-2.12, 12.61, 16.77], [-2.1, 12.59, 14.68], [-0.01, 14.69, 16.78], [0.0, 14.68, 14.68], [2.09, 16.76, 16.75], [-6.29, 6.28, 16.77], [-4.19, 8.38, 18.87], [-4.2, 8.39, 16.77], [-2.11, 10.5, 18.88], [-2.12, 10.52, 16.78], [-0.01, 12.6, 18.89], [-0.03, 12.61, 16.78], [2.09, 14.67, 18.88], [-8.38, 14.68, 10.48], [-6.28, 16.77, 12.58], [-8.41, 12.59, 12.59], [-6.29, 14.68, 14.68], [-6.29, 14.68, 12.58], [-4.19, 16.77, 14.69], [-8.38, 10.49, 14.69], [-6.29, 12.59, 16.77], [-6.29, 12.59, 14.68], [-4.2, 14.69, 16.78], [-4.19, 14.68, 14.68], [-2.1, 16.78, 16.78], [-8.39, 8.38, 16.77], [-6.28, 10.48, 18.85], [-6.29, 10.49, 16.77], [-4.18, 12.59, 18.85], [-4.19, 12.59, 16.77], [-2.1, 14.69, 18.88], [-2.11, 14.69, 16.78], [-0.01, 16.77, 18.88], [-8.39, 14.68, 14.69], [-6.29, 16.78, 16.78], [-8.39, 12.59, 16.77], [-6.29, 14.69, 18.87], [-6.29, 14.69, 16.77], [-4.19, 16.78, 18.88], [-8.38, 10.46, 18.85], [-6.21, 12.58, 20.89], [-6.26, 12.58, 18.85], [-4.19, 14.69, 20.98], [-4.19, 14.69, 18.87], [-2.1, 16.78, 20.98], [-8.39, 16.78, 16.79], [-6.29, 18.87, 18.88], [-8.39, 14.69, 18.87], [-6.3, 16.77, 20.97], [-6.29, 16.77, 18.88], [-4.2, 18.87, 20.97], [-8.39, 16.79, 20.96], [-6.29, 18.87, 23.06]]}}, "run_times": ["r²SCAN relaxation of the crystal's own cell in VASP (2 atoms): 17 s on 16 vCPUs (AMD EPYC).", "r²SCAN relaxation in VASP (184 atoms): 409 s on 32 vCPUs (AMD EPYC).", "a leg of a r²SCAN trajectory in VASP, 24 runs (184 atoms): 359 to 3,744 s each on 32 vCPUs (AMD EPYC, Intel Xeon).", "r²SCAN relaxation after a trajectory, in VASP, 2 runs (184 atoms): 693 to 864 s each on 32 vCPUs (AMD EPYC).", "single points in VASP (r²SCAN, PBEsol, RPBE), 3 runs (184 atoms): 140 to 245 s each on 32 vCPUs (AMD EPYC, Intel Xeon).", "single point in VASP (r²SCAN), 7 runs (184 atoms): 158 to 558 s each on 32 vCPUs (AMD EPYC, Intel Xeon).", "single points in VASP (r²SCAN, HSE06), 3 runs (184 atoms): 754 to 888 s each on 32 vCPUs (AMD EPYC, Intel Xeon).", "r²SCAN single point in VASP, with Bader's charges by critic2 (184 atoms): 137 s on 32 vCPUs (AMD EPYC)."]}